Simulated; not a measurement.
{"formula": "KSb(NO3)F3", "space_group": "Pbca", "property": "Bader charges", "method": {"name": "r²SCAN, with Bader's analysis of the density", "program": "our DFT code", "known_error": "In our tests on over 100 crystals, our DFT code's and VASP's mean charges of an element differed by 0.01 e in the median, and by about 0.3 e at most, in perchlorates, where our DFT code's match a calculation with all the electrons."}, "notes": ["Sites are numbered by element in the order of the structure's list, and are given only where an element's atoms differ by 0.05 e or more.", "A Bader charge is not an oxidation state: in a salt it's usually smaller, and in an alloy it also counts how the atoms share the space.", "Our own script averages the atoms' charges, and gives any maximum of the density on a bond between two like atoms of a non-metal or metalloid to those atoms.", "The values leave out spin–orbit coupling.", "The remaining notes are on the crystal's structure and ground state.", "The gap in r²SCAN is typically 20 to 30% too narrow, by our tests."], "values": {"mean_charges_e": {"K": 0.92, "Sb": 2.2, "N": 0.88, "O": -0.58, "F": -0.76}, "charges_of_unlike_sites_e": {"O1": -0.57, "O2": -0.62, "O3": -0.54}, "mean_basin_volumes_Å3": {"K": 19.7, "Sb": 17.4, "N": 5.6, "O": 14.6, "F": 17.0}}, "structure": {"cell": {"a": 7.867, "b": 18.039, "c": 7.859}, "sites": [["K", "8c", 0.0758, 0.1848, 0.0761], ["Sb", "8c", 0.0738, 0.1071, 0.5503], ["N", "8c", 0.1295, 0.0045, 0.1426], ["O", "8c", 0.0238, 0.0395, 0.2286], ["O", "8c", 0.1508, 0.5647, 0.6721], ["O", "8c", 0.2123, 0.0346, 0.0277], ["F", "8c", 0.0829, 0.6843, 0.039], ["F", "8c", 0.1229, 0.1795, 0.7286], ["F", "8c", 0.2373, 0.1577, 0.4034]], "relaxed_in": "r²SCAN", "starting_structure": "a measured one from the Crystallography Open Database"}, "ground_state": {"method": "r²SCAN", "program": "our DFT code", "energy_above_hull_meV_per_atom": 115, "magnetic_order": "none"}, "run_times": {"this_property": ["Our DFT code, r²SCAN single point with Bader charges (72 atoms, 32 k-points): 88 s on 16 vCPUs (Intel Xeon)."]}}